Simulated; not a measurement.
{"fragment": "SiI3OH", "formula": "SiHOI3", "face": "Mo₃Si(110)", "about": "Part of a network of reactions for the thermal atomic layer deposition of Mo3Si on itself. The slab was cut from the crystal at rev-vdW-DF2's lattice (a = 4.891 Å), and is 6.7 Å thick, with its lowest 44% of atoms held and Si outermost. In rev-vdW-DF2 it had the lowest surface energy of 15 endings of 5 low-index faces that aren't polar, each in its smallest cell, at chemical potentials midway between those of the film's equilibria with its two neighbouring solids. In rev-vdW-DF2's tests of this slab with Cl, CO and an adatom, a finer k-mesh than the energies' moved an energy of adsorption by up to 0.008 eV (0.5%), a wider cell (where the site was the same) by 0.005 eV (0.3%), and more held layers by 0.05 eV (3.1%), where the percentages are of those energies' mean size.", "method": "Plane-wave PAW DFT. rev-vdW-DF2 made the structures and vibrations, from starts that learned potentials proposed, and r²SCAN+rVV10, optB88-vdW and RPBE are single points on those structures. optB88-vdW is close kin to rev-vdW-DF2, so their agreement shows little, and RPBE has no dispersion, so it binds large fragments too weakly. A star marks what is adsorbed. Each fragment is alone in its cell on a clean face, where a film that grows is crowded and rough. Energies are electronic, with no zero-point energy unless they say so. The slab is Mo48Si24, with its lowest 32 atoms held, in a cell of 1.35 nm² by 25 Å, with a dipole correction. Its k-mesh is 2×2 shifted for structures and 3×3 shifted for energies, which are extrapolated from a Gaussian smearing of 0.2 eV. Each energy had a search for lower electronic states. rev-vdW-DF2's also tested for a magnet, and the other methods have spin only where it found one. Free molecules and solids were relaxed in rev-vdW-DF2 too, in cells and meshes of their own, and each method has one cutoff for them and the slab. Atoms count as bonded within 1.22 times the sum of their covalent radii plus 0.1 Å, and hollows of different stacking aren't told apart. Wavenumbers are with the slab held still, so by the reduced mass the stretch of a bond to one of its atoms is too low, by up to about half where that atom is much the lighter.", "search": "The learned potential PET-MAD relaxed 112 starts, which were made by bringing the free molecule down onto the face, and as that could put its centre on the slab, 72 more that were docked. It then tried 96 changes to the lowest. Another learned potential relaxed 144 more starts. DFT relaxed 2 of the proposed structures.", "known_errors": ["Against 9 binding energies of H, O and small molecules on Ru, Rh and Ir, derived from measurements, the mean absolute error was 0.33 eV (29% of the mean size) in rev-vdW-DF2, 0.49 (43%) in r²SCAN+rVV10, 0.33 (29%) in optB88-vdW and 0.29 (25%) in RPBE. In rev-vdW-DF2, all of them were too strong. RPBE's error is mostly that of NH₃ and two alkanes, which it binds too weakly or not at all. In rev-vdW-DF2, 7 differences between them of over 0.2 eV (0.61 on average) were 25% off, and 100% had the right sign. So rev-vdW-DF2 missed our pass mark (0.2 eV and 25%, with differences under 50% off and 85% right in sign). Trends between faces are barely tested. No measured case had a halogen, a precursor or a large ligand, or was on Mo or a compound.", "A random 75 early fragments were searched again, about three times as hard and from another seed. In rev-vdW-DF2 that found a state over 0.1 eV lower (3% of a mean formation energy) in 6 of them, by at most 0.8 eV. The larger ones among them had had about 50 to 65 starts on PET-MAD, where later ones have 112."], "first_starts_that_became_something_else_on_PET-MAD": {"SiI2OH* + I*": 9}, "adsorption_energy_eV": {"reaction": "SiI3OH(g) → SiI3OH*", "rev-vdW-DF2": -2.35, "r²SCAN+rVV10": -2.28, "optB88-vdW": -2.34, "RPBE": -0.75, "range": "1.60 eV, 83% of their mean size (0.07 eV without RPBE)", "signs": "agree"}, "formation_energy_eV": {"reaction": "H2O(g) + SiH4(g) + 3 HI(g) → SiI3OH* + 4 H2(g)", "rev-vdW-DF2": -5.16, "r²SCAN+rVV10": -5.23, "optB88-vdW": -5.25, "RPBE": -3.17, "range": "2.08 eV, 44% of their mean size (0.09 eV without RPBE)", "signs": "agree"}, "desorption": {"about": "Whole, by detailed balance with an ideal gas, assuming that every collision sticks with no barrier, on 15 sites a nm². It may react sooner. The adsorbate's atoms vibrate harmonically on a rigid slab, with imaginary modes and those under 50 cm⁻¹ raised to that, which understates the entropy of what is loosely bound.", "°C": [200, 300, 400], "rev-vdW-DF2_zero_point_change_on_adsorbing_eV": 0.0, "free_energy_of_adsorption_at_10_Pa_eV": {"rev-vdW-DF2": [-0.91, -0.63, -0.34], "r²SCAN+rVV10": [-0.84, -0.55, -0.27], "optB88-vdW": [-0.91, -0.62, -0.34], "RPBE": [0.69, 0.97, 1.26]}, "log10_rate_constant_per_s": {"rev-vdW-DF2": [-6.1, -2.0, 0.9], "r²SCAN+rVV10": [-5.4, -1.3, 1.5], "optB88-vdW": [-6.1, -1.9, 1.0], "RPBE": [10.9, 12.1, 12.9], "range": [17.0, 14.1, 12.0], "range_without_RPBE": [0.7, 0.7, 0.6]}}, "in_rev-vdW-DF2": {"bonded": "Si to 1 Si; I to 1 Mo (×3)", "bonds_to_the_slab_Å": {"Si3–Si(s)": [2.45], "I4–Mo(s)": [2.87], "I5–Mo(s)": [2.88], "I6–Mo(s)": [2.93]}, "own_bonds_Å": {"O1–H2": 0.97, "O1–Si3": 1.66, "Si3–I4": 2.69, "Si3–I5": 2.81, "Si3–I6": 2.66}, "bader_charge_e": -0.56, "bader_charges_e": {"O1": -1.37, "H2": 0.57, "Si3": 1.34, "I4": -0.35, "I5": -0.4, "I6": -0.35}, "work_function_eV": {"clean": 4.7, "with_it": 4.63}, "d_band_centre_of_the_bonded_atoms_when_clean_eV": -0.28, "largest_move_of_a_slab_atom_Å": 0.14, "wavenumbers_cm-1": "37 38 53 57 77 89 94 97 104 106 178 190 227 289 344 782 844 3684", "poses_and_their_eV_above_it_on_the_structures_mesh": [["Si to 1 Si; I to 1 Mo (×3)", 0.0], ["O to 1 Mo; Si to 1 Si; I to 1 Mo (×2)", 0.3]], "structure_Å": "O1 0.00 0.00 4.04; H2 0.79 -0.37 4.46; Si3 -0.31 -0.53 2.49; I4 -2.42 1.14 2.30; I5 2.06 -2.02 2.30; I6 -1.81 -2.73 2.45; Si(s) -0.09 -0.30 0.07; Mo(s) -2.49 0.62 -0.52; Mo(s) 1.57 -2.26 -0.52; Mo(s) -1.66 -2.52 -0.47"}, "run_times": ["a search for a fragment's poses with the learned potential PET-MAD (78 atoms): 779 s on 16 vCPUs (AMD EPYC).", "relaxations with a learned potential, and not DFT (78 atoms): 28 s on one shared H100.", "rev-vdW-DF2 relaxation of a slab, 3 runs (72 to 78 atoms): 31 to 122 s each on 16 vCPUs (AMD EPYC, Intel Xeon).", "rev-vdW-DF2 single point on a slab, with a search for lower electronic states, 3 runs (72 to 78 atoms): 15 to 530 s each on 16 vCPUs (AMD EPYC, Intel Xeon).", "r²SCAN+rVV10 single point on a slab, with a search for lower electronic states, 2 runs (72 to 78 atoms): 108 to 161 s each on 16 vCPUs (AMD EPYC).", "optB88-vdW single point on a slab, with a search for lower electronic states, 2 runs (72 to 78 atoms): 43 to 64 s each on 16 vCPUs (AMD EPYC).", "RPBE single point on a slab, with a search for lower electronic states, 2 runs (72 to 78 atoms): 35 to 69 s each on 16 vCPUs (AMD EPYC).", "rev-vdW-DF2 force constants of an adsorbate by finite differences in the DFT code (78 atoms): 507 s on 16 vCPUs (AMD EPYC)."]}